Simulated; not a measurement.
{"formula": "SrFeIrO6", "space_group": "P312", "property": "a calculation that gave no result", "of": {"calculation": "the phonons' Boltzmann equation", "settings": {"functional": "r2SCAN+U", "temperature": 300, "grain": 100}}, "method": {"name": "the phonons' Boltzmann equation, for the crystal as relaxed in r²SCAN+U (U = 2.5 eV on Fe)", "program": "dft"}, "notes": ["The remaining notes are on the crystal's structure and ground state.", "With spin–orbit coupling a gap in r²SCAN+U is usually too narrow, so it needn't be nearer the real one than the gap without.", "The magnetic orders were compared without spin–orbit coupling, which is strong on Ir, and can change which is lowest.", "r²SCAN+U can choose the wrong magnetic order, or give one to a crystal that really has none."], "caution": "The crystal's structure or ground state is in some doubt; see the notes after the results.", "structure": {"cell": {"a": 5.121, "c": 5.391}, "sites": [["Sr", "1a", 0, 0, 0], ["Fe", "1d", "1/3", "2/3", 0.5], ["Ir", "1f", "2/3", "1/3", 0.5], ["O", "6l", 0.3757, 0.0045, 0.6978]], "relaxed_in": "r²SCAN+U (U = 2.5 eV on Fe)", "starting_structure": "a calculated one from the Alexandria database"}, "ground_state": {"method": "r²SCAN+U", "program": "dft", "energy_above_hull_meV_per_atom": 46, "magnetic_order": "antiferromagnetic", "kind_of_order_is_decided_in_this_method": false}, "notes_on_the_results": {"notes": ["The conductivity isn't settled, since in 1 of the first 2 pairs of displaced supercells the electrons settled with other magnetic moments than the crystal's at rest.", "The remaining notes are on the crystal's structure and ground state.", "The magnetic order is undecided, since the states that were compared may fill their orbitals differently.", "In its magnetic order, a distortion strains the crystal by up to 2.0% and shifts atoms by up to 0.09 Å, which is averaged out in the structure that is given.", "The crystal has moments on Ir, which has no U, and in our tests on such compounds the gap in r²SCAN+U was typically a third of HSE06's."]}, "run_times": {"this_calculation": ["Drawing of randomly displaced supercells: 2 s on 4 vCPUs (AMD EPYC).", "r²SCAN+U single point, 4 runs (2×2×2 k-mesh, spin-polarised): from 25 s (54 atoms) to 58 s (90 atoms) on 16 vCPUs (AMD EPYC), summing to 2.6 min.", "Together these used 43 vCPU-minutes."]}}